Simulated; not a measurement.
{"formula": "LaSc2Ag2", "space_group": "P4/mbm", "property": "magnetic ground state among collinear orders", "method": {"name": "r²SCAN", "program": "dft", "known_error": "On metals with no moment on V to Ni or in an f shell in our tests, it told rightly whether a magnet has a net moment or is an antiferromagnet in 4 of 7, gave moments to 7 of 18 that have no magnetic order, and made weak magnets' moments several times too large. Its competing phases and elements may have used any of our builds. Put on one zero, their energies agreed within 0.13 meV per atom in nine of ten, but about one magnetic run in fifty ended in another state."}, "notes": ["The moments are spins alone, and a site's is that within a sphere whose radius is about 0.4 of its atom's shortest bond."], "caution": "Some of these results are doubtful; see the notes after them.", "values": {"magnetic_order": "antiferromagnetic", "kind_of_order_is_decided_in_this_method": true, "net_moment_μB_per_formula_unit": 0.0, "site_moments_μB": {"Sc": [0.15, -0.15]}, "list_of_orders": [{"order": "the ground state's order", "energy_meV_per_magnetic_atom": -5.1}, {"order": "no moments", "energy_meV_per_magnetic_atom": 0}]}, "structure": {"cell": {"a": 8.171, "c": 3.594}, "sites": [["La", "2a", 0, 0, 0], ["Sc", "4h", 0.1594, 0.6594, 0.5], ["Ag", "4g", 0.3747, 0.8747, 0]], "relaxed_in": "r²SCAN", "starting_structure": "a calculated one from the Alexandria database"}, "ground_state": {"method": "r²SCAN", "program": "dft", "energy_above_hull_meV_per_atom": 121}, "notes_on_the_results": {"notes": ["By their coarse meshes of k-points, the list's energies can be several meV off.", "Spins are opposed in all of the Sc–Sc pairs at 3.59 Å and in none at 3.68 Å. The spins form alternating (001) layers, 3.6 Å apart. Only some starts reach its moments, and DFT often gives such a metal moments that the real one lacks, so this one's may not be real.", "This is the lowest state found from eight collinear starts. The list's distances and energies, per Sc, are from rougher runs with fewer k-points, on the structure relaxed from parallel spins. With the two compared states relaxed and with the full k-points, this state lies 7.4 meV per Sc below the state without moments."]}}